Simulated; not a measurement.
{"formula": "Pu4Cl5F4", "space_group": "I4/m", "property": "orbital make-up of the electronic states", "method": {"name": "r²SCAN+U (U = 1 eV on Pu), with Löwdin's projections of the states", "program": "dft", "known_error": "We haven't tested it with a U on an f shell, and without a U another choice of orbitals often changes a share by 10 to 60% of itself, and typically moves a centre by 0.1 eV, or by 0.3 for an early metal's d and 0.7 for a metal's p."}, "notes": ["The DFT code projects the states on free atoms' orbitals, made orthogonal by Löwdin's method, and our own script averages over energy, so counts and shares are approximate.", "A shell's centre is the mean energy of the middle 80% of its filled states, over all its element's atoms, and its marks are the means around their 10% and 90% points. Its count includes its share of the bonds, so a formally empty shell has one too.", "What a shell has below the lowest energy that is counted, as in the 2s bands of N, O and F, is left out, so its count can be short.", "Energies are from the Fermi level, and states are counted down to −12 eV. A shell may have gaps between its marks, so its centre is a mean and needn't be a level. Weight in a distant band can pull a mark far out, and the centre too.", "The U lowers the filled states of the shell that it acts on and raises the empty ones, so these figures depend on its size.", "In reality the 5f states of Pu are much changed by spin–orbit coupling and by correlation, which are left out, so their figures are only a rough guide.", "Densities of states are of both spins, and are converged to about 5%, except beside narrow peaks and in dips. Those at the Fermi level are averaged over about 0.1 eV, so beside a steep edge they take in its tail.", "The rest of the states lies in shells that aren't named, such as most elements' outer s, or in no orbital, as between the atoms. Most metals' empty p shells aren't projected on, so their neighbours' counts and shares take in part of that weight.", "The d shell of Pu is wide enough to take in part of the neighbours' states, so its weight in the filled states and at the Fermi level can be too high.", "The remaining notes are on the crystal's structure and ground state.", "The ground state's moments on plutonium are the spins alone, without the orbital moments that spin–orbit coupling brings. The real moments on plutonium, and their order, may be quite different, and in many such metals they vanish.", "r²SCAN+U can choose the wrong magnetic order, or give one to a crystal that really has none."], "caution": "The crystal's structure or ground state is in some doubt; see the notes after the results.", "structure": {"cell": {"a": 11.175, "c": 4.141}, "sites": [["Pu", "8h", 0.0483, 0.2706, 0], ["Cl", "2a", 0, 0, 0], ["Cl", "8h", 0.2948, 0.366, 0], ["F", "8h", 0.1123, 0.5806, 0]], "relaxed_in": "r²SCAN+U (U = 1 eV on Pu)", "starting_structure": "a calculated one from the Alexandria database"}, "values": {"filled_shells": {"Pu 6d": {"electrons_per_atom": 1.0, "centre_eV": -6.97, "lower_mark_eV": -8.2, "upper_mark_eV": -3.2}, "Pu 5f": {"electrons_per_atom": 5.8, "centre_eV": -1.01, "lower_mark_eV": -1.8, "upper_mark_eV": -0.3}, "Cl 3p": {"electrons_per_atom": 5.3, "centre_eV": -6.08, "lower_mark_eV": -7.3, "upper_mark_eV": -4.9}, "F 2p": {"electrons_per_atom": 5.5, "centre_eV": -7.52, "lower_mark_eV": -8.2, "upper_mark_eV": -6.4}}, "states_at_the_fermi_level_per_eV_per_atom": 0.86, "mean_states_per_eV_per_atom_in_ranges_from_the_fermi_level": {"−1.5 to 0 eV": 1.06, "−0.3 to 0 eV": 0.71, "0 to 0.3 eV": 0.24, "0 to 1.5 eV": 0.26}, "shares_at_the_fermi_level_percent": {"Pu 5f": 94, "Pu 6d": 3, "Cl 3p": 1, "F 2p": 1, "the rest": 1}, "states_at_the_fermi_level_per_eV_per_atom_of_its_element": {"Pu 6d": 0.095, "Pu 5f": 2.61, "Cl 3p": 0.026, "F 2p": 0.025}}, "ground_state": {"method": "r²SCAN+U", "program": "dft", "energy_above_hull_meV_per_atom": 0, "magnetic_order": "ferromagnetic", "kind_of_order_is_decided_in_this_method": false}, "notes_on_the_results": {"notes": ["Within 1.5 eV of the Fermi level the density of states, per eV and atom and averaged over about 0.1 eV, is highest (2.44) at −0.70 eV. It stays above half of that from −0.83 to −0.58 eV. Unaveraged, it is under 0.002, as in a gap or a very light band, from about +0.13 to +0.93 eV.", "The remaining notes are on the crystal's structure and ground state.", "The lowest calculated mixture of competing phases rests on the fitted energy of Pu, with which that metal's compounds can be off by 1 eV for each of its atoms. Alloys and other metal-rich compounds of Pu are left out in r²SCAN+U, and one of them might lower the mixture.", "The magnetic order is undecided, since the lowest states are too close to rank with confidence.", "The electrons with a U may settle in several states, and this is the lowest that a search found in this cell.", "The crystal comes out as a metal with its U, which suits insulators: a U favours moments, and an order of charges or orbitals that would open a gap can be missed."]}, "run_times": {"this_property": ["r²SCAN+U single point with density of states (13 atoms, 9×9×9 k-mesh, 17×17×17 k-mesh for the density of states, spin-polarised): 6.5 min on 16 vCPUs (Intel Xeon)."]}}